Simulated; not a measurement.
{"formula": "DyPtAs", "space_group": "P6_3/mmc", "property": "phonon spectrum", "method": {"name": "harmonic phonons by finite displacements in r²SCAN", "program": "Our DFT code for the forces and phonopy 4.13 for the interpolation, with our own scripts for the force constants and sums", "known_error": "In our tests on crystals that r²SCAN makes metals without moments, the entropy at 298 K was typically 2% from the measured one and at worst 13% too low (13 crystals), the highest optical frequency at Γ, without any longitudinal shift, typically 4% and at worst 14% (14), and the zone's boundary wasn't tested."}, "notes": ["The force constants are from frozen waves at 8 distinct wavevectors, on a superlattice that is at least 14 Å across.", "The electrons are smeared by 0.15 eV, which weakens any anomaly that comes from the Fermi surface.", "The sums over the modes are given whether or not the crystal survives to each temperature, and leave out anharmonicity, thermal expansion and the electrons' part.", "The sums also lack the part of the 4f electrons that are held in the core.", "The k-points can move a metal's low modes far: in our tests a denser mesh raised one by half in one metal, and made a large imaginary one real in another.", "An instability that the Fermi surface causes between the calculated wavevectors could be missed, as could a weak one to a uniform strain.", "The Debye temperature is that of a Debye spectrum with the same mean frequency, and can lie far from the usual one, which rests on the sound waves.", "The dispersion's lines are in the reciprocal axes of the conventional cell, and run from Γ up to the wave that doubles the primitive cell. A point with * is interpolated, which is least sure for the lowest branches, and can make a real mode imaginary.", "Our tests of these vibrations against measurement had no crystal with a partly filled 4f shell in the core.", "The values leave out spin–orbit coupling.", "The remaining notes are on the crystal's structure and ground state.", "Dy is calculated as trivalent, with its 4f electrons held in the core, so their moment and levels are left out. Its PAW file is pslibrary's, regenerated with an added f projector that was set by agreement with VASP.", "The ground state's values with spin–orbit coupling are our DFT code's without it, plus the changes that VASP finds in r²SCAN, since our DFT code can't add it with our PAW files that hold 4f electrons in the core."], "caution": "The crystal's structure or ground state is in some doubt; see the notes after the results.", "structure": {"cell": {"a": 4.265, "c": 15.238}, "sites": [["Dy", "2a", 0, 0, 0], ["Dy", "2b", 0, 0, 0.25], ["Pt", "4f", "1/3", "2/3", 0.1354], ["As", "4f", "1/3", "2/3", 0.6165]], "relaxed_in": "r²SCAN", "starting_structure": "a calculated one from the Materials Project"}, "values": {"has_imaginary_modes": false, "highest_frequency_cm-1": 250, "optical_frequencies_at_gamma_cm-1": [40, 40, 44, 44, 56, 67, 67, 67, 72, 78, 78, 84, 84, 88, 95, 95, 95, 95, 96, 103, 128, 137, 137, 139, 150, 208, 208, 214, 214, 214, 214, 218, 218], "frequencies_at_zone_boundary_cm-1": {"A": [22, 22, 22, 22, 37, 37, 58, 58, 58, 58, 63, 63, 82, 82, 82, 82, 92, 92, 95, 95, 95, 95, 117, 117, 134, 134, 147, 147, 209, 209, 209, 209, 217, 217, 217, 217], "M": [32, 45, 59, 61, 63, 65, 65, 67, 77, 77, 80, 85, 86, 88, 89, 90, 91, 102, 105, 107, 109, 110, 111, 116, 121, 121, 140, 143, 233, 234, 236, 236, 237, 238, 238, 240], "L": [35, 35, 60, 60, 65, 65, 66, 66, 79, 79, 80, 80, 88, 88, 89, 89, 97, 97, 104, 104, 111, 111, 114, 114, 121, 121, 142, 142, 233, 233, 236, 236, 237, 237, 240, 240]}, "dispersion_cm-1": {"(ζ, 0, 0)": {"ζ = 0": [0, 0, 0, 40, 40, 44, 44, 56, 67, 67, 67, 72, 78, 78, 84, 84, 88, 95, 95, 95, 95, 96, 103, 128, 137, 137, 139, 150, 208, 208, 214, 214, 215, 215, 218, 218], "ζ = 1/4*": [42, 43, 45, 53, 54, 54, 56, 65, 77, 77, 79, 80, 83, 84, 87, 93, 94, 94, 96, 101, 106, 106, 113, 121, 128, 134, 135, 140, 222, 223, 225, 227, 228, 228, 229, 230], "ζ = 1/2": [32, 45, 59, 61, 63, 65, 65, 67, 77, 77, 80, 85, 86, 88, 89, 90, 91, 102, 105, 107, 109, 110, 111, 116, 121, 121, 140, 143, 233, 234, 236, 236, 237, 238, 238, 240]}, "(ζ, ζ, 0)": {"ζ = 0": [0, 0, 0, 40, 40, 44, 44, 56, 67, 67, 67, 72, 78, 78, 84, 84, 88, 95, 95, 95, 95, 96, 103, 128, 137, 137, 139, 150, 208, 208, 214, 214, 215, 215, 218, 218], "ζ = 1/3": [36, 36, 65, 65, 69, 70, 79, 80, 80, 81, 81, 84, 86, 88, 88, 101, 102, 102, 105, 107, 107, 113, 113, 113, 123, 123, 142, 142, 223, 223, 225, 225, 248, 248, 248, 250], "ζ = 1/2": [32, 45, 59, 61, 63, 65, 65, 67, 77, 77, 80, 85, 86, 88, 89, 90, 91, 102, 105, 107, 109, 110, 111, 116, 121, 121, 140, 143, 233, 234, 236, 236, 237, 238, 238, 240]}, "(0, 0, ζ)": {"ζ = 0": [0, 0, 0, 40, 40, 44, 44, 56, 67, 67, 67, 72, 78, 78, 84, 84, 88, 95, 95, 95, 95, 96, 103, 128, 137, 137, 139, 150, 208, 208, 214, 214, 215, 215, 218, 218], "ζ = 1/4*": [11, 11, 19, 32, 32, 51, 51, 51, 64, 64, 64, 68, 80, 80, 84, 84, 89, 95, 95, 95, 95, 95, 108, 125, 133, 138, 143, 149, 208, 208, 212, 212, 216, 216, 218, 218], "ζ = 1/2": [22, 22, 22, 22, 37, 37, 58, 58, 58, 58, 63, 63, 82, 82, 82, 82, 92, 92, 95, 95, 95, 95, 117, 117, 134, 134, 147, 147, 209, 209, 209, 209, 217, 217, 217, 217]}}, "density_of_states": {"bin_width_cm-1": 20, "percent_of_modes": [0, 4, 9, 17, 21, 16, 8, 3, 0, 0, 2, 16, 4]}, "mean_frequency_cm-1": 120, "mean_frequency_by_element_cm-1": {"Dy": 91, "Pt": 91, "As": 178}, "debye_temperature_of_the_mean_frequency_K": 231, "widest_gap_cm-1": 58, "branch_groups": [{"branches": 28, "range_cm-1": [0, 150], "kinetic_energy_percent": {"Dy": 42, "Pt": 39, "As": 18}}, {"branches": 8, "range_cm-1": [208, 250], "kinetic_energy_percent": {"As": 86, "Pt": 13}}], "zero_point_energy_meV_per_atom": 22.3, "vibrational_free_energy_meV_per_atom": {"50 K": 21, "100 K": 14, "200 K": -13, "298 K": -51, "600 K": -214, "1000 K": -489}, "vibrational_entropy_J_per_K_mol_atoms": {"50 K": 7.1, "100 K": 18.1, "200 K": 33.0, "298 K": 42.4, "600 K": 59.5, "1000 K": 72.2}, "isochoric_heat_capacity_J_per_K_mol_atoms": {"50 K": 12.0, "100 K": 19.2, "200 K": 23.1, "298 K": 24.1, "600 K": 24.7, "1000 K": 24.9}, "isochoric_specific_heat_at_298_K_J_per_g_K": 0.167, "mean_on_site_force_constant_N_per_m": {"Dy": 87, "Pt": 124, "As": 158}, "rms_displacement_along_one_axis_at_298_K_Å": {"Dy": 0.088, "Pt": 0.093, "As": 0.082}, "rms_displacement_along_one_axis_at_0_K_Å": {"Dy": 0.036, "Pt": 0.035, "As": 0.04}, "rms_displacement_by_axis_at_298_K_Å": {"Dy": {"c": 0.079, "perpendicular to c": 0.091}, "Pt": {"c": 0.115, "perpendicular to c": 0.079}, "As": {"c": 0.097, "perpendicular to c": 0.073}}}, "ground_state": {"method": "r²SCAN", "program": "our DFT code", "energy_above_hull_meV_per_atom": 0, "magnetic_order_without_4f_moments": "none"}, "notes_on_the_results": {"notes": ["The zone's boundary is listed only where a wave doubles the cell. The softest mode there has 46% of its kinetic energy on Pt, 37% on Dy and 17% on As, and moves the atoms mostly perpendicular to c.", "The remaining notes are on the crystal's structure and ground state.", "Learned potentials relaxed some other structures of this formula and put them higher, and DFT didn't calculate them, so one may still be lower."]}, "run_times": {"this_property": ["Our DFT code, r²SCAN single point (12 atoms, 576 k-points): 43 s on 4 vCPUs (Intel Xeon).", "Our DFT code, r²SCAN single point, 40 runs: from 29 s (12 atoms, 576 k-points) to 20 min (72 atoms, 96 k-points) on 16 vCPUs, summing to 3.6 h.", "phonopy, phonon spectrum and thermal properties from given force constants (12 atoms): 2 s on 4 vCPUs (Intel Xeon).", "phonopy, phonon density of states from given force constants (12 atoms): 3 s on 4 vCPUs (Intel Xeon).", "phonopy, phonon dispersion from given force constants (12 atoms): 2 s on 4 vCPUs (Intel Xeon).", "Together these used 57 vCPU-hours."]}}